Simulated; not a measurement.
{"formula": "K2AgZnCl5", "space_group": "Cmc2_1", "property": "electric field gradients and quadrupole couplings", "method": {"name": "r²SCAN+rVV10", "program": "dft", "known_error": "In our tests on 74 crystals, 83 quadrupole couplings of various elements lay typically 10% from the measured ones, and within 25% four times in five, though small ones can be far off."}, "notes": ["The gradients are for atoms at rest. Vzz is the tensor's principal value of largest size. A coupling is the size of eQVzz/h, for the isotope's tabulated quadrupole moment Q (Stone, IAEA, INDC(NDS)-0833, 2021). A site's number counts its element's sites in the structure's order.", "The remaining notes are on the crystal's structure and ground state.", "r²SCAN+rVV10 puts Cu's and Ag's filled d levels too high, so such a compound's gap is typically 1 to 2 eV too narrow, and can close."], "caution": "Some of these results are doubtful; see the notes after them.", "structure": {"cell": {"a": 3.961, "b": 18.058, "c": 12.556}, "sites": [["K", "4a", 0, 0.1317, 0], ["K", "4a", 0, 0.1249, 0.368], ["Ag", "4a", 0, 0.2273, 0.7131], ["Zn", "4a", 0, 0.4365, 0.1196], ["Cl", "4a", 0, 0.044, 0.713], ["Cl", "4a", 0, 0.2965, 0.3473], ["Cl", "4a", 0, 0.3164, 0.0612], ["Cl", "4a", 0, 0.3684, 0.6853], ["Cl", "4a", 0, 0.4974, 0.9631]], "relaxed_in": "r²SCAN+rVV10", "starting_structure": "a calculated one from the Alexandria database"}, "values": {"sites": {"K1": {"Vzz_1e21_V_per_m2": 1.43, "asymmetry": 0.25, "isotope": "39K", "quadrupole_coupling_size_MHz": 2.09, "highest_NQR_line_MHz": 1.05}, "K2": {"Vzz_1e21_V_per_m2": -0.52, "asymmetry": 0.91, "isotope": "39K", "quadrupole_coupling_size_MHz": 0.76, "highest_NQR_line_MHz": 0.43}, "Ag": {"Vzz_1e21_V_per_m2": 3.99, "asymmetry": 0.06}, "Zn": {"Vzz_1e21_V_per_m2": -1.64, "asymmetry": 0.02, "isotope": "67Zn", "quadrupole_coupling_size_MHz": 4.85, "highest_NQR_line_MHz": 1.45}, "Cl1": {"Vzz_1e21_V_per_m2": 12.7, "asymmetry": 0.76, "Vzz_axis": "along a", "isotope": "35Cl", "quadrupole_coupling_size_MHz": 25.1, "highest_NQR_line_MHz": 13.7}, "Cl2": {"Vzz_1e21_V_per_m2": -4.83, "asymmetry": 0.41, "Vzz_axis": "at 88° to its shortest bond (to Ag)", "isotope": "35Cl", "quadrupole_coupling_size_MHz": 9.54, "highest_NQR_line_MHz": 4.9}, "Cl3": {"Vzz_1e21_V_per_m2": 7.81, "asymmetry": 0.13, "Vzz_axis": "towards a neighbouring Zn", "isotope": "35Cl", "quadrupole_coupling_size_MHz": 15.4, "highest_NQR_line_MHz": 7.74}, "Cl4": {"Vzz_1e21_V_per_m2": 5.95, "asymmetry": 0.37, "Vzz_axis": "towards a neighbouring Ag", "isotope": "35Cl", "quadrupole_coupling_size_MHz": 11.8, "highest_NQR_line_MHz": 6.01}, "Cl5": {"Vzz_1e21_V_per_m2": 10.6, "asymmetry": 0.02, "Vzz_axis": "towards a neighbouring Zn", "isotope": "35Cl", "quadrupole_coupling_size_MHz": 20.9, "highest_NQR_line_MHz": 10.4}}}, "ground_state": {"method": "r²SCAN+rVV10", "program": "dft", "energy_above_hull_meV_per_atom": 30, "magnetic_order": "none"}, "notes_on_the_results": {"notes": ["By Löwdin's projections, Cl1's p orbital along the axis of Vzz holds 1.78 electrons, and the two across it 1.93 each on average; Cl3's p orbital along the axis of Vzz holds 1.82 electrons, and the two across it 1.92 each on average; Cl5's p orbital along the axis of Vzz holds 1.81 electrons, and the two across it 1.95 each on average. These counts move charge from anions to cations, so they compare only between sites with like neighbours, and to about 0.03 electron. In our tests an imbalance of under 0.2 electron followed the gradient poorly.", "Where the asymmetry is near 1, Vzz's sign and axis say little."]}, "run_times": {"this_property": ["r²SCAN+rVV10 single point with electric field gradients (18 atoms, 80 k-points): 18 s on 16 vCPUs (Intel Xeon).", "r²SCAN+rVV10 single point (18 atoms, 80 k-points): 34 s on 16 vCPUs (Intel Xeon).", "Together these used 14 vCPU-minutes."]}}